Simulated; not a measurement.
{"formula": "Rb2NbCl5F", "space_group": "I4mm", "property": "a calculation that gave no result", "of": {"calculation": "magnetocrystalline anisotropy", "settings": {"functional": "r2SCAN", "self-consistent": false}}, "method": {"name": "magnetocrystalline anisotropy, for the crystal as relaxed in r²SCAN+rVV10", "program": "dft"}, "notes": ["The remaining notes are on the crystal's structure and ground state.", "Without a U, the gap in r²SCAN+rVV10 of a compound with moments on an open d shell can be several times too narrow.", "r²SCAN+rVV10 can choose the wrong magnetic order, or give one to a crystal that really has none."], "structure": {"cell": {"a": 7.217, "c": 9.234}, "sites": [["Rb", "4b", 0, 0.5, 0], ["Nb", "2a", 0, 0, 0.2509], ["Cl", "2a", 0, 0, 0.9931], ["Cl", "8c", 0.2401, 0.2401, 0.2498], ["F", "2a", 0, 0, 0.4561]], "relaxed_in": "r²SCAN+rVV10", "starting_structure": "a calculated one from the Alexandria database"}, "ground_state": {"method": "r²SCAN+rVV10", "program": "dft", "energy_above_hull_meV_per_atom": 7, "magnetic_order": "antiferromagnetic"}, "notes_on_the_results": {"notes": ["The anisotropy is not settled, since the spins' response to spin–orbit coupling could not be solved in second variation. Self-consistent runs, which don't need that response, weren't made."]}, "run_times": {"this_calculation": ["r²SCAN single point with force-theorem magnetic anisotropy, stopped by an error (18 atoms, 32 k-points, spin-polarised): 3.2 min on 16 vCPUs (Intel Xeon).", "r²SCAN single point (18 atoms, 32 k-points, spin-polarised): 1.8 min on 4 vCPUs (Intel Xeon).", "pymatgen, Ewald sums of magnetic dipoles: 2 s on 4 vCPUs (Intel Xeon).", "Together these used 59 vCPU-minutes."]}}